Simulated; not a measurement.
{"formula": "Sc2NiAg", "space_group": "P4/mmm", "property": "plasma frequency and Fermi velocity", "method": {"name": "r²SCAN", "program": "The DFT code and BoltzTraP2 26.3.1", "known_error": "In our tests on 28 metals, its plasma frequencies missed the measured ones by 13% in the median and were mostly too high, most of all in the magnets Fe and FeSn, at 1.7 and 2.6 times the measured."}, "notes": ["BoltzTraP2 interpolated the bands from 264 irreducible k-points. The sums over the Fermi surface are at 300 K, without spin–orbit coupling. The plasma frequency is Drude's, unscreened. All electrons are taken to have one mean free path λ, which isn't calculated. Correlations that make electrons heavier are left out."], "values": {"plasma_frequency_eV": 5.43, "rms_fermi_velocity_1e5_m_per_s": 5.27, "resistivity_times_mean_free_path_1e-16_ohm_m2": 9.19, "lowest_plasma_frequency_eV": 5.39, "highest_plasma_frequency_eV": 5.46, "resistivity_times_mean_free_path_along_best_axis_1e-16_ohm_m2": 9.16, "resistivity_times_mean_free_path_along_worst_axis_1e-16_ohm_m2": 9.21}, "structure": {"cell": {"a": 3.207, "c": 6.895}, "sites": [["Sc", "2g", 0, 0, 0.2221], ["Ni", "1c", 0.5, 0.5, 0], ["Ag", "1d", 0.5, 0.5, 0.5]], "relaxed_in": "r²SCAN", "starting_structure": "a calculated one from the Alexandria database"}, "ground_state": {"method": "r²SCAN", "program": "dft", "energy_above_hull_meV_per_atom": 2, "magnetic_order": "none"}, "notes_on_the_results": {"notes": ["The plasma frequency is 5.46 eV in the ab plane and 5.39 along c, with a root mean square of 5.43. On their own k-mesh, these sums have 0.72 states per eV and atom at the Fermi level.", "The resistivity times λ is 9.21 × 10⁻¹⁶ Ω m² in the ab plane and 9.16 along c, with a harmonic mean of 9.19."]}, "run_times": {"this_property": ["r²SCAN single point with band energies, 3 runs (4 atoms, 576 k-points): from 9 s (bands at 108 k-points) to 16 s (bands at 320 k-points) on 4 vCPUs (AMD EPYC), summing to 39 s.", "BoltzTraP2, band interpolation and Boltzmann transport, 2 runs (4 atoms, 4 bands): 10 s (264 irreducible k-points) and 11 s (108 irreducible k-points) on 4 vCPUs (AMD EPYC).", "Together these used 4.0 vCPU-minutes."]}}